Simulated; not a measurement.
{"formula": "LaFeAs2", "space_group": "Pmma", "property": "orbital make-up of the electronic states", "method": {"name": "r²SCAN, with Löwdin's projections of the states", "program": "our DFT code", "known_error": "In our tests on 61 crystals, our DFT code and VASP agreed within 0.05 eV on a centre and 1 point on a share nine times in ten, but another choice of orbitals often changes a share by 10 to 60% of itself, and typically moves a centre by 0.1 eV, or by 0.3 for an early metal's d and 0.7 for a metal's p."}, "notes": ["Our DFT code projects the states on free atoms' orbitals, made orthogonal by Löwdin's method, and our own script averages over energy, so counts and shares are approximate.", "A shell's centre is the mean energy of the middle 80% of its filled states, over all its element's atoms, and its marks are the means around their 10% and 90% points. Its count includes its share of the bonds, so a formally empty shell has one too.", "Energies are from the Fermi level, and states are counted down to −12 eV, or −17 for La 5d, As 4s and As 4p. A shell may have gaps between its marks, so its centre is a mean and needn't be a level. Weight in a distant band can pull a mark far out, and the centre too.", "Densities of states are of both spins, and are converged to about 5%, except beside narrow peaks and in dips. Those at the Fermi level are averaged over about 0.1 eV, so beside a steep edge they take in its tail.", "The rest of the states lies in shells that aren't named, such as most elements' outer s, or in no orbital, as between the atoms. Most metals' empty p shells aren't projected on, so their neighbours' counts and shares take in part of that weight.", "The d shell of La is wide enough to take in part of the neighbours' states, so its weight in the filled states and at the Fermi level can be too high.", "The f shell of La is empty in the free atom, so its count is mixed in from other states, and its weight in the filled states and at the Fermi level depends much on the projection.", "The remaining notes are on the crystal's structure and ground state.", "r²SCAN puts the magnetic metals Cr, Fe and Co too low in energy beside many of their compounds, so one that has been made can seem unstable, most of all where that element is among its competing phases.", "r²SCAN can give a metal moments that are too large, or that the real one lacks, and can choose the wrong order."], "caution": "The crystal's structure or ground state is in some doubt; see the notes after the results.", "structure": {"cell": {"a": 5.614, "b": 5.675, "c": 10.624}, "sites": [["La", "2e", 0.25, 0, 0.2664], ["La", "2f", 0.25, 0.5, 0.7209], ["Fe", "4g", 0, 0.2749, 0], ["As", "2e", 0.25, 0, 0.8688], ["As", "2f", 0.25, 0.5, 0.1545], ["As", "4h", 0, 0.2282, 0.5]], "relaxed_in": "r²SCAN", "starting_structure": "a guess, made by putting other elements into a known structure and scaling its cell"}, "values": {"filled_shells": {"La 5d": {"electrons_per_atom": 2.1, "centre_eV": null, "lower_mark_eV": null, "upper_mark_eV": -0.8}, "La 4f": {"electrons_per_atom": 0.2, "centre_eV": -2.08, "lower_mark_eV": -5.8, "upper_mark_eV": -0.5}, "Fe 3d": {"electrons_per_atom": 6.7, "centre_eV": -3.04, "lower_mark_eV": -4.8, "upper_mark_eV": -0.9}, "As 4s": {"electrons_per_atom": 1.6, "centre_eV": -11.14, "lower_mark_eV": -12.5, "upper_mark_eV": -6.9}, "As 4p": {"electrons_per_atom": 3.6, "centre_eV": -3.34, "lower_mark_eV": -5.6, "upper_mark_eV": -1.3}}, "states_at_the_fermi_level_per_eV_per_atom": 0.34, "mean_states_per_eV_per_atom_in_ranges_from_the_fermi_level": {"−1.5 to 0 eV": 0.53, "−0.3 to 0 eV": 0.34, "0 to 0.3 eV": 0.4, "0 to 1.5 eV": 0.67}, "shares_at_the_fermi_level_percent": {"Fe 3d": 46, "La 5d": 23, "As 4p": 19, "La 4f": 4, "As 4s": 2, "the rest": 6}, "states_at_the_fermi_level_per_eV_per_atom_of_its_element": {"La 5d": 0.31, "La 4f": 0.057, "Fe 3d": 0.63, "As 4s": 0.012, "As 4p": 0.13}}, "ground_state": {"method": "r²SCAN", "program": "our DFT code", "energy_above_hull_meV_per_atom": 40, "magnetic_order": "antiferromagnetic"}, "notes_on_the_results": {"notes": ["Part of La 5d lies far down, among the s bands, which pull its lower mark down to −9.7 eV, and can pull its centre too, which comes out at −3.21 eV, so neither is given as a value.", "Within 1.5 eV of the Fermi level the density of states, per eV and atom and averaged over about 0.1 eV, is highest (1.01) at +1.20 eV. Within 1.5 eV of the Fermi level it is lowest (0.22) at −0.50 eV.", "The remaining notes are on the crystal's structure and ground state.", "The crystal's relaxation began in space group P4/nmm with 8 atoms in the primitive cell, and didn't keep that symmetry.", "Against the structure on which the magnetic orders were first compared, the lowest one's relaxation strains the crystal by up to 2.0% and shifts atoms by up to 0.18 Å."]}, "run_times": {"this_property": ["Our DFT code, r²SCAN single point with density of states (32 atoms, 84 k-points, 504-point k-mesh for the density of states, spin-polarised): 5.0 min on 16 vCPUs (AMD EPYC)."]}}